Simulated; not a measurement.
{"material": "amorphous Si₈₃Al₁₇ oxynitride with 56% N", "family": "silicate glasses and oxynitrides", "design": {"base": "Si", "second": "Al", "second_percent": 17, "third": null, "third_percent": 0, "fourth": null, "fourth_percent": 0, "nitrogen": 56}, "nominal_atomic_percent": {"Al": 6.81, "N": 33.56, "O": 26.37, "Si": 33.25}, "method": "One cell of this glass, which learned potentials quenched from the melt and DFT then relaxed. One cell's values scatter about the glass's. Springs kept the hot anions from pairing. So fast a quench leaves more disorder than a real glass has, and the composition may really crystallise or unmix. VASP then calculated the cells in r²SCAN+rVV10 at one k-point, without spin. A cell counts as relaxed if no force is over 0.15 eV/Å. A learned potential proposes how the ions follow a strain or a field, and directions in which it slides are pinned. That can leave one cell's modulus a fifth too high. The moduli are Voigt's averages, an upper bound. Neighbours are counted within 1.32 times the cation's usual distance to its three nearest anions, and their means are over the cations. The mean bond length averages each kind of bond's median. The formation energy is from the elements' crystals and molecules, whose runs had their own cutoff and k-meshes, with no correction. The electrons' responses are plain r²SCAN's. The spectrum is of independent electrons on a finer mesh, with the empty bands raised by HSE06's shift. Tauc's line is fitted where α is 30,000 to 200,000 per cm, and no gap is given where it ends well below the cells' lowest transitions. The index is at 633 nm, from ε∞ in a finite field, with that spectrum's dispersion.", "check_against_measurements": {"summary": "Against measurements on dense films and bulk glasses of oxides and oxynitrides, this method's mean error, and its root-mean-square error in a change, were: density 1% low and 5% (45 cases); Young's modulus 18% low and 21% (29 cases); index 1% high and 3% (34 cases); dielectric constant κ 3% low and 37% (76 cases); Tauc gap 13% low and 23% (31 cases, and 1 with no value). Over amorphous materials of all sorts, they were 1% high and 2% for 50 bond lengths, and 1% high and 13% for 53 coordination numbers. No formation energy or thermal conductivity was compared.", "properties": {"density": {"bar": "met", "least_change_taken_as_resolved": "12%"}, "Young's modulus": {"bar": "missed, with an error in a change of 21% (23% among films), against a bar of 11% and 64% for predicting no change", "least_change_taken_as_resolved": "26%"}, "refractive index": {"bar": "missed, with an error in a change of 4.1% among films, against a bar of 3.5% and 19% for predicting no change", "least_change_taken_as_resolved": "7%"}, "dielectric constant κ": {"bar": "missed, with an error in a change of 37% (45% among films), against a bar of 15% and 90% for predicting no change", "least_change_taken_as_resolved": "45%"}, "Tauc gap": {"bar": "missed, with an error in a change of 23%, against a bar of 9% and 39% for predicting no change", "least_change_taken_as_resolved": "26%"}, "mean bond length": {"bar": "missed, with an error in a change of 2.7% among films, against a bar of 2% and 22% for predicting no change", "least_change_taken_as_resolved": "4%"}, "mean coordination number": {"bar": "missed, with an error in a change of 13% (15% among films), against a bar of 10% and 69% for predicting no change", "least_change_taken_as_resolved": "17%"}}}, "atoms_in_the_cell": {"Al": 7, "N": 33, "O": 27, "Si": 33}, "density_g_per_cm3": 2.895, "youngs_modulus_gpa": 177.44, "mean_coordination": 4.0, "mean_bond_length_angstrom": 1.718, "formation_energy_ev_per_atom": -1.871, "static_dielectric_constant": 7.301, "refractive_index": 1.829, "tauc_gap_ev": 5.141, "bulk_modulus_gpa": 109.49, "shear_modulus_gpa": 72.136, "electronic_dielectric_constant": 3.273, "hse06_gap_between_levels_at_gamma_ev": 4.633, "failures": [], "structure_from_the_learned_potential": {"cubic_cell_side_angstrom": 10.513, "positions_angstrom": {"Al": [[9.056, 3.371, 8.145], [0.549, 1.272, 4.22], [6.832, 9.949, 10.238], [5.919, 1.82, 4.253], [10.279, 8.603, 3.348], [1.713, 4.116, 2.518], [0.365, 5.057, 8.014]], "N": [[8.188, 4.451, 1.295], [8.525, 8.023, 3.345], [0.865, 6.138, 6.569], [5.431, 2.37, 6.03], [10.505, 8.854, 10.112], [1.034, 8.007, 2.085], [6.429, 9.616, 7.333], [7.812, 9.935, 1.349], [1.982, 4.534, 8.775], [4.684, 0.573, 10.357], [3.043, 1.815, 7.95], [1.649, 7.128, 9.864], [2.714, 3.38, 6.074], [3.124, 6.826, 7.797], [6.308, 6.243, 3.902], [1.785, 1.942, 2.856], [0.405, 3.537, 1.383], [4.255, 5.916, 9.954], [5.71, 6.946, 7.665], [1.487, 5.01, 4.131], [10.2, 0.826, 0.753], [1.141, 0.19, 5.686], [2.843, 9.721, 9.299], [8.268, 10.493, 9.207], [3.597, 0.824, 5.074], [4.713, 1.41, 2.654], [9.794, 10.45, 3.481], [5.616, 8.525, 10.019], [5.595, 5.157, 1.638], [2.563, 9.853, 3.423], [6.633, 3.369, 3.454], [9.104, 10.318, 6.444], [7.757, 7.281, 6.028]], "O": [[7.227, 0.662, 4.535], [9.143, 5.658, 4.848], [0.254, 0.383, 8.501], [9.734, 4.12, 9.572], [7.052, 4.606, 6.099], [4.991, 4.432, 7.626], [3.483, 8.785, 1.167], [0.39, 7.635, 4.634], [9.108, 5.131, 7.537], [2.728, 8.471, 5.778], [7.424, 2.856, 7.909], [6.841, 5.878, 9.795], [0.299, 3.205, 7.485], [4.289, 3.156, 0.389], [9.647, 1.991, 4.989], [0.973, 8.694, 7.561], [6.628, 2.192, 0.908], [3.667, 7.379, 3.306], [5.891, 8.652, 2.755], [2.812, 4.965, 1.482], [10.104, 6.122, 0.716], [5.336, 8.282, 5.28], [3.893, 5.835, 5.622], [4.112, 4.247, 3.788], [8.629, 1.986, 2.428], [2.092, 1.615, 0.006], [7.471, 7.205, 1.197]], "Si": [[0.226, 10.245, 6.978], [6.217, 3.506, 6.98], [2.565, 9.949, 5.142], [7.879, 10.214, 7.6], [5.655, 4.732, 3.309], [0.387, 6.054, 4.941], [1.945, 7.446, 6.759], [0.968, 1.945, 1.162], [6.306, 8.139, 6.598], [9.015, 0.485, 1.981], [7.402, 8.498, 2.163], [7.492, 3.051, 2.036], [9.874, 10.412, 9.855], [0.49, 7.459, 0.586], [3.248, 0.955, 3.317], [4.215, 4.77, 0.731], [2.99, 4.64, 4.945], [2.015, 3.222, 7.674], [1.466, 8.716, 9.224], [5.201, 7.62, 3.81], [8.199, 5.683, 6.351], [4.187, 9.372, 10.377], [4.462, 5.932, 7.142], [3.797, 2.021, 6.31], [5.039, 1.844, 1.027], [7.877, 6.887, 4.343], [9.776, 4.519, 0.638], [2.651, 8.424, 2.491], [5.617, 6.904, 9.39], [7.055, 5.678, 0.888], [2.73, 5.993, 9.219], [3.122, 0.936, 9.426], [8.776, 0.622, 4.865]]}}, "structure_relaxed_by_dft": {"cubic_cell_side_angstrom": 10.485, "positions_angstrom": {"Al": [[9.035, 3.351, 8.113], [0.55, 1.285, 4.219], [6.799, 9.955, 10.214], [5.899, 1.805, 4.239], [10.254, 8.583, 3.353], [1.712, 4.112, 2.504], [0.347, 5.044, 8.031]], "N": [[8.174, 4.438, 1.3], [8.503, 8.015, 3.339], [0.85, 6.101, 6.564], [5.421, 2.36, 6.004], [10.457, 8.821, 10.076], [1.02, 7.987, 2.084], [6.389, 9.619, 7.307], [7.796, 9.917, 1.347], [1.967, 4.509, 8.769], [4.686, 0.564, 10.327], [3.044, 1.814, 7.931], [1.632, 7.107, 9.838], [2.701, 3.372, 6.057], [3.105, 6.805, 7.781], [6.286, 6.235, 3.894], [1.783, 1.937, 2.85], [0.412, 3.524, 1.369], [4.255, 5.897, 9.913], [5.692, 6.934, 7.641], [1.477, 5.008, 4.112], [10.185, 0.819, 0.753], [1.142, 0.184, 5.669], [2.839, 9.692, 9.265], [8.243, 0.007, 9.18], [3.587, 0.822, 5.064], [4.706, 1.405, 2.644], [9.781, 10.425, 3.474], [5.618, 8.504, 9.993], [5.585, 5.142, 1.63], [2.577, 9.817, 3.413], [6.614, 3.355, 3.451], [9.075, 10.284, 6.424], [7.735, 7.284, 6.019]], "O": [[7.203, 0.638, 4.506], [9.107, 5.652, 4.828], [0.271, 0.376, 8.483], [9.708, 4.116, 9.538], [7.024, 4.599, 6.081], [4.975, 4.411, 7.616], [3.465, 8.747, 1.149], [0.392, 7.627, 4.65], [9.076, 5.112, 7.514], [2.73, 8.447, 5.776], [7.405, 2.83, 7.889], [6.842, 5.853, 9.759], [0.286, 3.178, 7.472], [4.291, 3.144, 0.368], [9.614, 1.991, 4.99], [0.955, 8.665, 7.537], [6.628, 2.184, 0.906], [3.645, 7.344, 3.292], [5.866, 8.636, 2.735], [2.803, 4.958, 1.456], [10.063, 6.108, 0.725], [5.318, 8.281, 5.253], [3.882, 5.823, 5.608], [4.097, 4.236, 3.772], [8.627, 1.987, 2.428], [2.104, 1.595, 0.015], [7.457, 7.185, 1.196]], "Si": [[0.227, 10.215, 6.959], [6.2, 3.491, 6.963], [2.564, 9.916, 5.129], [7.847, 10.196, 7.578], [5.643, 4.72, 3.303], [0.379, 6.037, 4.937], [1.93, 7.412, 6.734], [0.976, 1.934, 1.162], [6.274, 8.137, 6.578], [9.001, 0.486, 1.979], [7.382, 8.482, 2.155], [7.484, 3.045, 2.042], [9.843, 10.386, 9.828], [0.479, 7.441, 0.584], [3.245, 0.95, 3.309], [4.214, 4.757, 0.717], [2.975, 4.633, 4.929], [2.001, 3.212, 7.656], [1.454, 8.694, 9.195], [5.177, 7.6, 3.792], [8.161, 5.683, 6.345], [4.181, 9.331, 10.34], [4.445, 5.914, 7.133], [3.79, 2.02, 6.292], [5.038, 1.838, 1.02], [7.855, 6.882, 4.334], [9.753, 4.504, 0.637], [2.636, 8.393, 2.478], [5.616, 6.885, 9.363], [7.045, 5.66, 0.883], [2.718, 5.969, 9.204], [3.125, 0.928, 9.399], [8.751, 0.61, 4.849]]}}, "run_times": ["melt and quench on the learned potential PET-MAD-S 1.6 (with VASP's single points, to correct its pressure), 6 runs (97 to 102 atoms): 4,495 to 7,331 s each on 4 vCPUs (AMD EPYC, Intel Xeon).", "r²SCAN+rVV10 relaxation in VASP, 6 runs (97 to 102 atoms): 162 to 518 s each on 16 vCPUs (AMD EPYC, Intel Xeon).", "r²SCAN response to a field in VASP, 4 runs (100 to 102 atoms): 447 to 640 s each on 16 vCPUs (AMD EPYC, Intel Xeon).", "r²SCAN+rVV10 force constants in VASP, 4 runs (100 to 102 atoms): 309 to 667 s each on 16 vCPUs (AMD EPYC, Intel Xeon).", "r²SCAN+rVV10 elastic constants in VASP, 6 runs (97 to 102 atoms): 384 to 663 s each on 16 vCPUs (AMD EPYC, Intel Xeon).", "HSE06 levels in VASP, 4 runs (100 to 102 atoms): 64 to 114 s each on 16 vCPUs (AMD EPYC).", "r²SCAN optical spectrum in VASP, 4 runs (100 to 102 atoms): 347 to 605 s each on 16 vCPUs (AMD EPYC, Intel Xeon)."]}